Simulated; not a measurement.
{"formula": "PdCu3Au7", "space_group": "P3m1", "property": "relaxed structure and formation energy", "method": {"name": "r²SCAN", "program": "dft", "known_error": "On alloys and other crystals with few anions or none in our tests, it missed measured formation enthalpies by 0.05 eV per atom and volumes by 1.5% on average. Its competing phases and elements may have used any of our builds. Put on one zero, their energies agreed within 0.13 meV per atom in nine of ten, but about one magnetic run in fifty ended in another state."}, "notes": ["A learned potential took the relaxation's first steps, and DFT finished it. No distortion of lower symmetry was looked for, except any that an order of spins or orbitals brings, so the crystal may be unstable against one.", "The values with spin–orbit coupling rest on a further run, with no atom moved. All the others leave it out.", "The hull is built from a list of measured and predicted phases of these elements, in the same method. Most of those were relaxed by a learned potential and then loosely by DFT, which in a few left the potential's cell as it was.", "In our tests the cohesive energies of 22 transition metals missed by 0.4 eV per atom on average, and a compound carries its elements' errors in proportion.", "The states at the Fermi level are averaged over about 0.1 eV.", "A label such as Au1 counts that element's sites, in the structure's order.", "The formation energy is relative to fcc Pd (ferromagnetic in r²SCAN, unlike the real metal; the moments lower that metal by about 10 meV per Pd atom), fcc Cu and fcc Au.", "Our list of phases has no other structure of this formula, so none was compared."], "structure": {"cell": {"a": 5.661, "c": 6.599}, "sites": [["Pd", "1a", 0, 0, 0], ["Cu", "3d", 0.156, 0.844, 0.3172], ["Au", "1b", "1/3", "2/3", 0.6156], ["Au", "3d", 0.5012, 0.4988, 0.0152], ["Au", "3d", 0.8317, 0.1683, 0.6356]], "relaxed_in": "r²SCAN", "before_relaxation": {"source": "a calculated one from the Alexandria database", "space_group": "P3m1", "cell": {"a": 5.681, "c": 6.823}, "sites": [["Pd", "1a", 0, 0, 0], ["Cu", "3d", 0.1574, 0.8426, 0.3135], ["Au", "1b", "1/3", "2/3", 0.6119], ["Au", "3d", 0.501, 0.499, 0.0106], ["Au", "3d", 0.8324, 0.1676, 0.6341]]}}, "values": {"formation_energy_eV_per_atom": 0.01, "energy_above_hull_meV_per_atom": 78, "cohesive_energy_eV_per_atom": 3.6, "band_gap_eV": 0.0, "states_at_fermi_level_per_eV_per_atom": 0.31, "unenhanced_sommerfeld_coefficient_mJ_per_K2_per_mol_of_atoms": 0.73, "density_g_per_cm3": 15.2, "volume_Å3_per_atom": 16.65, "magnetic_order": "none", "formation_energy_with_spin_orbit_eV_per_atom": 0.004, "band_gap_with_spin_orbit_eV": 0.0, "states_at_fermi_level_with_spin_orbit_per_eV_per_atom": 0.32, "dimensions_of_bonding": 3, "is_polar": true, "nearest_neighbours_Å": {"Pd–Cu": 2.59, "Cu–Au": 2.62}, "neighbours": {"Pd": "3 Cu at 2.59 Å and 9 Au (6 at 2.83 and 3 at 2.92 Å) [cuboctahedron]", "Cu": "1 Pd at 2.59 Å, 5 Au (2 at 2.62, 1 at 2.63 and 2 at 2.64 Å) and 4 Cu (2 at 2.65 and 2 at 3.01 Å)", "Au1": "3 Cu at 2.63 Å and 9 Au (6 at 2.83 and 3 at 3.11 Å) [cuboctahedron]", "Au2": "2 Cu at 2.62 Å, 7 Au at 2.81 to 3.11 Å and 2 Pd at 2.83 Å", "Au3": "2 Cu at 2.64 Å, 8 Au at 2.80 to 2.98 Å and 1 Pd at 2.92 Å"}, "lowest_mixture_of_other_formulas": [{"formula": "CuAu2", "space_group": "I4/mmm", "share_of_atoms": 0.584, "formation_energy_eV_per_atom": -0.046, "structure_is_from": "Alexandria"}, {"formula": "PdAu3", "space_group": "I4/mmm", "share_of_atoms": 0.26, "formation_energy_eV_per_atom": -0.092, "structure_is_from": "the Materials Project"}, {"formula": "PdCu3Au2", "space_group": "P4/nmm", "share_of_atoms": 0.156, "formation_energy_eV_per_atom": -0.115, "structure_is_from": "our own calculations"}], "energy_above_that_mixture_meV_per_atom": 78}, "notes_on_the_results": {"notes": ["No lower state came from starting with parallel spins."]}, "run_times": {"relaxation_and_ground_state": ["The learned potential PET-MAD, first guess at the structure, which DFT may not use (11 atoms): 13 s on 4 vCPUs (AMD EPYC).", "r²SCAN single point, 5 runs (11 atoms): from 20 s (4×4×4 k-mesh, spin-polarised) to 59 s (243 k-points, spin-polarised, light settings) on 4 vCPUs (Intel Xeon), summing to 3.2 min.", "r²SCAN relaxation (11 atoms, 288 k-points, 6 steps): 10 s on 16 vCPUs (AMD EPYC).", "r²SCAN single point with band energies (11 atoms, 288 k-points, bands at 131 k-points): 32 s on 16 vCPUs (Intel Xeon).", "r²SCAN single point with density of states (11 atoms, 5×5×5 k-mesh, 10×10×10 k-mesh for the density of states): 18 s on 16 vCPUs (Intel Xeon).", "r²SCAN+SOC single point with density of states (11 atoms, 5×5×5 k-mesh, 10×10×10 k-mesh for the density of states): 61 s on 16 vCPUs (Intel Xeon).", "Together these used 46 vCPU-minutes."]}}